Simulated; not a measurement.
{"formula": "HgFe2Br8", "space_group": "C2/m", "property": "band gap", "method": {"name": "HSE06, without phonons or spin–orbit coupling, but for the values that name the coupling", "program": "dft", "known_error": "In our tests on 44 magnetic insulators of 3d metals, HSE06 missed the measured gap, mostly an edge of absorption, by 0.7 eV on average, and was usually too wide."}, "notes": ["Whether the gap is direct is judged in the zone of the magnetic cell, which is twice as large as the crystal's primitive cell and folds its bands.", "That is with the moments along c, and is only an estimate, since a magnet's band edges may be other states in the two methods.", "The remaining notes are on the crystal's structure and ground state.", "r²SCAN+U+rVV10 can choose the wrong magnetic order, or give one to a crystal that really has none."], "caution": "The crystal's structure or ground state is in some doubt; see the notes after the results.", "structure": {"cell": {"a": 13.667, "b": 7.838, "c": 6.429, "beta": 93.15}, "sites": [["Hg", "2a", 0, 0, 0], ["Fe", "4i", 0.1771, 0, 0.6254], ["Br", "4i", 0.1781, 0, 0.2577], ["Br", "4i", 0.338, 0, 0.7494], ["Br", "8j", 0.088, 0.2401, 0.7477]], "relaxed_in": "r²SCAN+U+rVV10 (U = 2.5 eV on Fe)", "starting_structure": "a calculated one from the Open Quantum Materials Database"}, "values": {"band_gap_eV": 2.37, "gap_type": "indirect", "least_direct_gap_eV": 2.5, "band_gap_with_spin_orbit_eV": 2.32, "sizes_of_the_largest_moments_within_atomic_spheres_μB": {"Fe": 3.9, "Br": 0.18}}, "ground_state": {"method": "r²SCAN+U+rVV10", "program": "dft", "energy_above_hull_meV_per_atom": 58, "band_gap_eV": 1.77, "band_gap_with_spin_orbit_eV": 1.71, "magnetic_order": "antiferromagnetic"}, "notes_on_the_results": {"notes": ["The gap with spin–orbit coupling is HSE06's, less the 0.05 eV that the coupling takes from the gap in r²SCAN+U+rVV10 on this structure.", "The remaining notes are on the crystal's structure and ground state.", "The crystal's relaxation moved far from the starting structure."]}, "run_times": {"this_property": ["HSE06 single point with band energies (22 atoms, 18 k-points, bands at 7 k-points, spin-polarised): 42 s on 32 vCPUs (Intel Xeon)."]}}